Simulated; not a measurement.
{"formula": "Ta2W", "space_group": "P-3m1", "property": "optical response and colour of a metal", "method": {"name": "r²SCAN", "program": "dft", "known_error": "In our tests on 21 metals, its reflectance near 633 nm missed the measured one by 4 percentage points in the median, but by 19 to 28 in copper, TiN and AuAl₂, and in an earlier test by 38 in VN."}, "notes": ["The spectrum is that of independent particles, without local fields or spin–orbit coupling. The free electrons' damping isn't calculated, but taken as 0.1 eV. The transitions between bands are smeared by 0.1 eV, and their lifetimes, which would smooth peaks and dips, are left out.", "A reflectance is a flat surface's at normal incidence, and the colour is that of its mirror reflection in daylight. They and ε are means over polarisations. The film is free-standing and has that mean ε, and the sunlight is AM1.5G. The sphere is far smaller than the wavelength, and a value for a range is a mean over photon energy.", "The lowest plasmon is taken as the first energy at which ε₁ rises through zero with an ε₂ under 2, or under 5 if that zero is sharp. The strongest peak of energy loss can lie far higher. Over 8 eV ε₁ often grazes zero, so the plasmon can be many eV wide, and another zero could have counted. Its energy hasn't been tested against measurement."], "caution": "The crystal's structure or ground state is in some doubt; see the notes after the results.", "values": {"unscreened_plasma_energy_of_free_electrons_eV": 6.83, "least_unscreened_plasma_energy_over_polarisations_eV": 6.66, "polarisation_of_plasmon_and_onset": "none, as they are those of the mean ε", "lowest_plasmon_eV": 23.43, "interband_onset_eV": null, "reflectance_percent": {"450 nm": 49, "550 nm": 50, "633 nm": 52, "650 nm": 52}, "permittivity_at_633_nm": {"ε1": 0.85, "ε2": 18}, "interband_ε2": {"0.5 eV": 53, "0.75 eV": 50, "1 eV": 28, "1.25 eV": 16, "1.5 eV": 14, "2 eV": 18, "3 eV": 18, "5 eV": 15}, "colour_CIELAB": {"L*": 76, "a*": 1, "b*": 1, "C*": 2}, "sunlight_absorbed_by_an_opaque_piece_percent": 36, "daylight_through_a_10_nm_film_percent": 25, "width_of_hyperbolic_range_eV": 0.0, "absorption_of_a_small_sphere_in_water_um2_per_um3": {"400 to 700 nm": 13, "700 to 1350 nm": 5.7}, "mean_interband_ε2_from_800_to_2500_nm": 30}, "structure": {"cell": {"a": 4.584, "c": 2.838}, "sites": [["Ta", "2d", "1/3", "2/3", 0.3161], ["W", "1a", 0, 0, 0]], "relaxed_in": "r²SCAN", "starting_structure": "a calculated one from the Alexandria database"}, "ground_state": {"method": "r²SCAN", "program": "dft", "energy_above_hull_meV_per_atom": 19, "magnetic_order": "none"}, "notes_on_the_results": {"notes": ["The free electrons' plasma energy is 6.83 eV (6.9 across c and 6.7 along c). The mean ε₁ first rises through zero at 1.84 eV, but with an ε₂ of 18 that is too damped to count as a plasmon. The lowest zero that is sharp, or has little loss, is the plasmon at 23.43 eV.", "Up to 8 eV, the mean ε₂ of the transitions between bands has local peaks of 19 at 3.1 eV and 20 at 5.7 eV. It is already over 1 at 0.3 eV, the lowest energy that is looked at, so no onset is given. A clear window, in which it stays under 1 just above the plasmon, is looked for only where the plasmon lies under 5 eV.", "The absorption of a small sphere of it in water has no strong, clear peak between 0.5 and 5 eV, but rises to 28 μm² per μm³ by 5 eV. The sphere's plasmon needs ε₁ near −3.5 and a small ε₂.", "From 3.87 eV to 4.20 eV, ε₁ is negative for one polarisation and positive for another, and that is the widest of several such stretches. But to count as hyperbolic it has to be larger in size than ε₂ in both, and no such range is 0.05 eV wide. Within that stretch it comes nearest at 4.08 eV, where ε is 0.44 + 14i across c and −0.45 + 15i along c.", "The remaining notes are on the crystal's structure and ground state.", "Another structure of this formula, one from Alexandria in space group I4/mmm, lies 19 meV per atom below the crystal."]}, "run_times": {"this_property": ["r²SCAN single point with independent-particle optics (3 atoms, 1,125 k-points, 53 bands, k·p interpolation between the k-points): 46 s on 4 vCPUs (Intel Xeon)."]}}